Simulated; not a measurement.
{"step": "cyclo[C(C(CH)(CH3))CHCHC(CH2)CHCH]* + O* → cyclo[C(C(C)(CH3))CHCHC(CH2)CHCH]* + OH*", "face": "Ru(0001)", "about": "Part of a network of reactions for the thermal atomic layer deposition of Ru on itself. The slab was cut from the crystal at rev-vdW-DF2's lattice (a = 2.711, c = 4.276 Å), and is 6.4 Å thick, with its lowest 50% of atoms held. In rev-vdW-DF2's tests of this slab with Cl, CO and an adatom, a finer k-mesh than the energies' moved an energy of adsorption by up to 0.01 eV (0.5%), a wider cell (where the site was the same) by 0.01 eV (0.6%), and more held layers by 0.07 eV (3.3%), where the percentages are of those energies' mean size.", "method": "Plane-wave PAW DFT in our DFT code. rev-vdW-DF2 made the structures and vibrations, from starts that learned potentials proposed, and r²SCAN+rVV10, optB88-vdW and RPBE are single points on those structures. optB88-vdW is close kin to rev-vdW-DF2, so their agreement shows little, and RPBE has no dispersion, so it binds large fragments too weakly. A star marks what is adsorbed. Each fragment is alone in its cell on a clean face, where a film that grows is crowded and rough. Energies are electronic, with no zero-point energy unless they say so. The slab is Ru100, with its lowest 50 atoms held, in a cell of 1.59 nm² by 25 Å, with a dipole correction. Its k-mesh is 2×2 shifted for structures and 3×3 shifted for energies, which are extrapolated from a Gaussian smearing of 0.2 eV. Each energy had a search for lower electronic states. rev-vdW-DF2's also tested for a magnet, and the other methods have spin only where it found one. Wavenumbers are with the slab held still, so by the reduced mass the stretch of a bond to one of its atoms is too low, by up to about half where that atom is much the lighter. Reactants and products are each at their lowest found, and apart, from runs that aren't among those timed here. Atoms count as bonded within 1.22 times the sum of their covalent radii plus 0.1 Å, and hollows of different stacking aren't told apart.", "search": "The learned potential PET-MAD began 18 scans and 40 guesses with the bonds half made, and refined the lowest, which it also tried at 24 other places. Another learned potential climbed from 32 copies of the lowest tops. DFT tried 2 of the lowest paths, and a lower one may exist. Moves between sites and conformers are taken to be faster than the step. One calculator jumped between all these structures, which is the likely cause of any warning on its trajectory's energy.", "known_errors": ["Against 15 barriers of small molecules on Ru, Rh, Ir and NiAl, derived from measurements (three are those of functionals that match molecular beams, one of them RPBE), the mean absolute error was 0.41 eV (46% of the mean size) in rev-vdW-DF2, 0.50 (55%) in r²SCAN+rVV10, 0.35 (39%) in optB88-vdW and 0.16 (18%) in RPBE. On average rev-vdW-DF2 put the 7 from the gas 0.56 eV (77%) too low, the 5 splittings on the surface 0.29 eV (31%) too low and the 3 recombinations 0.28 eV (22%) too high. In rev-vdW-DF2, 29 differences between them of over 0.2 eV (0.87 on average) were 58% off, and 86% had the right sign. So rev-vdW-DF2 missed our pass mark (0.2 eV and 25%, with differences under 50% off and 85% right in sign). RPBE met it. Trends between faces are barely tested. No measured case had a halogen, a precursor or a large ligand, or was on Mo or a silicide.", "A random 162 steps were searched again on PET-MAD alone, about three times as hard and from another seed. In rev-vdW-DF2 its top was over 0.1 eV lower (about 14% of a typical barrier) in 24, and that much higher in 11. Only 10 of the lower ones were converged saddles that lead to the products, and those were at most 0.5 eV lower.", "As a test of the program alone, VASP made r²SCAN+rVV10 single points on the same structures for 1099 steps of smaller fragments without spin. Its barriers differed from our DFT code's by a mean 0.004 eV (0.6% of their mean size), and by at most 0.03."], "outcome": "The top is a saddle that was converged on DFT's forces, with a negative curvature along its mode. DFT relaxations from its two sides gave the structures before and after it. Those could stop at 0.05 eV/Å, so either may be a shelf and no true minimum.", "top_above_the_reactants_eV": {"rev-vdW-DF2": 1.41, "r²SCAN+rVV10": 1.53, "optB88-vdW": 1.42, "RPBE": 1.35, "range": "0.18 eV, 13% of their mean size (0.12 eV without RPBE)"}, "reaction_energy_eV": {"rev-vdW-DF2": 0.38, "r²SCAN+rVV10": 0.43, "optB88-vdW": 0.35, "RPBE": 0.28, "range": "0.15 eV, 42% of their mean size (0.08 eV without RPBE)", "signs": "agree"}, "rates": {"about": "By transition-state theory, at kT/h over the highest in free energy of the top and the two sides, with no tunnelling, diffusion or count of equivalent paths. Where two fragments meet, a constant is per site, and is to be multiplied by both coverages. The adsorbate's atoms vibrate harmonically on a rigid slab, with imaginary modes and those under 50 cm⁻¹ raised to that, which understates the entropy of what is loosely bound.", "°C": [200, 300, 400], "forward": {"rev-vdW-DF2_zero_point_change_to_the_top_eV": -0.11, "rev-vdW-DF2_prefactor_over_the_top_at_300_°C_per_s": "1.1e+13", "log10_rate_constant_per_s": {"rev-vdW-DF2": [-0.9, 1.6, 3.4], "r²SCAN+rVV10": [-2.2, 0.5, 2.4], "optB88-vdW": [-1.0, 1.5, 3.3], "RPBE": [-0.2, 2.1, 3.8], "range": [2.0, 1.6, 1.4], "range_without_RPBE": [1.3, 1.1, 1.0]}}, "backward": {"rev-vdW-DF2_zero_point_change_to_the_top_eV": -0.14, "rev-vdW-DF2_prefactor_over_the_top_at_300_°C_per_s": "4.1e+12", "log10_rate_constant_per_s": {"rev-vdW-DF2": [3.1, 4.8, 6.0], "r²SCAN+rVV10": [2.3, 4.1, 5.4], "optB88-vdW": [2.7, 4.5, 5.7], "RPBE": [2.7, 4.5, 5.7], "range": [0.8, 0.7, 0.6], "range_without_RPBE": [0.8, 0.7, 0.6]}}}, "in_rev-vdW-DF2": {"apart": {"cyclo[C(C(CH)(CH3))CHCHC(CH2)CHCH]*": "C to 3 Ru; C to 1 Ru (×7)", "O*": "O to 3 Ru", "cyclo[C(C(C)(CH3))CHCHC(CH2)CHCH]*": "C to 3 Ru; C to 1 Ru (×8)", "OH*": "O to 3 Ru"}, "along_the_path": {"before": {"eV_against_the_top_on_the_structures_mesh": -1.04, "parting_C1–H2_Å": 1.11, "forming_H2–O21_Å": 2.24, "bonded": "C to 3 Ru; C to 1 Ru (×5); C to 2 Ru; O to 3 Ru"}, "top": {"eV_against_the_top_on_the_structures_mesh": 0.0, "parting_C1–H2_Å": 1.49, "forming_H2–O21_Å": 1.26, "bonded": "C to 3 Ru; H to 1 Ru; C to 1 Ru (×8); O to 3 Ru"}, "after": {"eV_against_the_top_on_the_structures_mesh": -0.81, "parting_C1–H2_Å": 3.33, "forming_H2–O21_Å": 0.98, "bonded": "C to 3 Ru; C to 1 Ru (×8); O to 2 Ru"}}, "at_the_top": {"bonds_to_the_slab_Å": {"C1–Ru(s)": [2.04, 2.12, 2.15], "H2–Ru(s)": [1.95], "C3–Ru(s)": [2.17], "C8–Ru(s)": [2.43], "C9–Ru(s)": [2.17], "C11–Ru(s)": [2.37], "C13–Ru(s)": [2.18], "C14–Ru(s)": [2.24], "C17–Ru(s)": [2.28], "C19–Ru(s)": [2.23], "O21–Ru(s)": [2.05, 2.15, 2.17]}, "own_bonds_Å": {"C1–C3": 1.45, "C3–C4": 1.51, "C3–C8": 1.46, "C8–C9": 1.45, "C9–C11": 1.42, "C11–C13": 1.45, "C13–C14": 1.44, "C13–C17": 1.46, "C8–C19": 1.46, "C17–C19": 1.43}, "bader_charge_e": -1.52, "bader_charges_e": {"C1": -0.58, "C3": -0.07, "C4": 0.03, "C8": -0.06, "C9": -0.1, "C11": -0.1, "C13": -0.07, "C14": -0.16, "C17": -0.1, "C19": -0.1, "O21": -0.94}, "work_function_eV": {"clean": 5.29, "with_it": 4.44}, "d_band_centre_of_the_bonded_atoms_when_clean_eV": -1.46, "largest_move_of_a_slab_atom_Å": 0.14, "wavenumbers_cm-1": "1571i 87 99 133 167 198 241 278 287 295 301 317 343 357 403 414 440 471 499 528 554 582 597 639 687 706 752 771 796 823 832 859 900 924 946 954 996 1019 1060 1115 1212 1218 1245 1260 1295 1352 1358 1372 1378 1389 1409 1416 1426 1455 2914 2977 2986 2997 3007 3037 3062 3072 3081", "structure_Å": "C1 0.00 0.00 1.41; H2 0.77 -1.22 1.77; C3 0.11 1.22 2.18; C4 1.26 1.50 3.11; H5 1.53 2.56 3.14; H6 2.15 0.93 2.79; H7 1.00 1.18 4.14; C8 -1.06 2.10 2.15; C9 -2.40 1.51 2.19; H10 -2.49 0.49 2.55; C11 -3.55 2.34 2.14; H12 -4.52 1.90 2.43; C13 -3.45 3.79 2.16; C14 -4.64 4.60 2.17; H15 -4.54 5.65 2.48; H16 -5.57 4.13 2.51; C17 -2.11 4.37 2.21; H18 -2.03 5.41 2.56; C19 -0.95 3.55 2.26; H20 -0.02 3.98 2.63; O21 1.30 -2.32 1.45; Ru(s) -1.37 -0.72 0.08; Ru(s) 1.48 -0.67 0.05; Ru(s) 0.10 1.67 0.07; Ru(s) -2.70 1.63 0.05; Ru(s) -4.05 4.05 0.08; Ru(s) -1.25 4.09 0.12; Ru(s) 0.01 -3.09 0.05; Ru(s) 2.78 -3.03 0.05"}}, "notes": ["Whatever has over nine atoms other than H is in a wider cell than the rest. Each energy is taken against its own cell's clean slab."], "run_times": ["a search for a fragment's poses with the learned potential PET-MAD (120 atoms): 830 s on 16 vCPUs (AMD EPYC).", "a search for a step's saddles with the learned potential PET-MAD (121 atoms): 2,787 s on 16 vCPUs (AMD EPYC).", "rev-vdW-DF2 search for a saddle and its ends in our DFT code, with the learned potential PET-MAD choosing the steps (121 atoms): 2,002 s on 16 vCPUs (AMD EPYC).", "rev-vdW-DF2 relaxation of a slab in our DFT code (100 atoms): 82 s on 16 vCPUs (AMD EPYC).", "rev-vdW-DF2 single point on a slab in our DFT code, with a search for lower electronic states, 2 runs (100 atoms): 47 to 779 s each on 16 vCPUs (AMD EPYC).", "r²SCAN+rVV10 single point on a slab in our DFT code, with a search for lower electronic states, 2 runs (100 to 121 atoms): 266 to 463 s each on 16 vCPUs (AMD EPYC).", "optB88-vdW single point on a slab in our DFT code, with a search for lower electronic states, 2 runs (100 to 121 atoms): 78 to 176 s each on 16 vCPUs (AMD EPYC).", "RPBE single point on a slab in our DFT code, with a search for lower electronic states, 2 runs (100 to 121 atoms): 54 to 113 s each on 16 vCPUs (AMD EPYC).", "searches for saddles and their ends with a learned potential, and not DFT (121 atoms): 6 s on one shared H100.", "a run of our DFT code that needed more memory (121 atoms): 1,075 s on 16 vCPUs (AMD EPYC).", "rev-vdW-DF2 single point on a slab in our DFT code, with a search for lower electronic states (121 atoms): 464 s on 32 vCPUs (AMD EPYC).", "rev-vdW-DF2 force constants of an adsorbate by finite differences in our DFT code, 4 runs (121 atoms): 1,271 to 1,576 s each on 16 vCPUs (AMD EPYC)."]}